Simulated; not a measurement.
{"formula": "K2TlInBr6", "space_group": "R3", "property": "refractive index and optical absorption", "method": {"name": "r²SCAN+rVV10 by independent particles, moved to HSE06's gap, without excitons, local fields, phonons or spin–orbit coupling", "program": "dft", "known_error": "In our tests on 54 crystals with direct gaps over 1.2 eV, it missed the refractive index measured below the gap by 3% on average, while Abbe numbers were about a quarter too high, and absorption near the edge was often only half the measured."}, "notes": ["The onsets share the error of HSE06's gap. In our tests on 31 oxides and halides of Zn, Cd, Ga, In, Ge, Sn or Sb, HSE06's gap was nearly always narrower than the measured one, by 0.55 eV on average.", "In our tests on five halides of Tl or Pb, HSE06's gap with the coupling was 0.4 to 1.0 eV narrower than the measured one.", "Coordinates of k are in the reciprocal axes of the conventional cell.", "The remaining notes are on the crystal's structure and ground state.", "Without spin–orbit coupling, the gap in r²SCAN+rVV10 of a halide of Tl or Pb is typically about 10% too narrow."], "caution": "Some of these results are doubtful; see the notes after them.", "values": {"refractive_index_at_long_wavelengths": 1.88, "electronic_permittivity": 3.53, "refractive_index_at_589_nm": 1.96, "refractive_index_at_589_nm_by_polarisation": {"across c": 1.97, "along c": 1.94}, "birefringence_at_long_wavelengths": 0.022, "birefringence_at_589_nm": 0.027, "abbe_number": 13, "onset_of_direct_absorption_at_1_per_μm_eV": 3.35, "onset_above_band_gap_eV": 0.37, "onset_of_direct_absorption_at_10_per_μm_eV": 3.37, "direct_absorption_at_589_nm_per_μm": 0, "efficiency_of_an_ideal_solar_cell_0.5_μm_thick_by_direct_absorption_percent": 1.7}, "structure": {"cell": {"a": 7.972, "c": 19.447}, "sites": [["K", "3a", 0, 0, 0], ["K", "3a", 0, 0, 0.486], ["Tl", "3a", 0, 0, 0.2109], ["In", "3a", 0, 0, 0.703], ["Br", "9b", 0.032, 0.4133, 0.4458], ["Br", "9b", 0.0778, 0.6968, 0.2863]], "relaxed_in": "r²SCAN+rVV10", "starting_structure": "a calculated one from the Alexandria database"}, "ground_state": {"method": "r²SCAN+rVV10", "program": "dft", "energy_above_hull_meV_per_atom": 33, "magnetic_order": "none"}, "notes_on_the_results": {"notes": ["Every transition is moved up by 0.51 eV, which makes the least direct gap 3.35 eV, as in HSE06. The band gap in HSE06 is 2.98 eV, and without phonons nothing is absorbed between the two.", "The transition across r²SCAN+rVV10's least direct gap, at the zone-boundary point k = (0.5, 0, 0.5), is allowed: its Kane energy 2|p|²/m is 1.37 eV, as a mean over polarisations (1.8 across c and 0.45 along c).", "Up to 10 eV, the mean ε₂, smoothed by 0.1 eV, has 5 peaks, of which the lowest in energy and the most prominent are 2.6 at 3.5 eV, 2.0 at 4.5 eV, 6.0 at 6.4 eV and 4.5 at 9.2 eV.", "Sunlight (AM1.5G) offers 2.0 mA/cm² above the band gap of 2.98 eV, of which a film 500 nm thick on a mirror, with no reflection at its front, absorbs 0.7 by direct transitions. With only the radiative loss of a perfect absorber with that gap, a film's efficiency would be 1.7%. With so indirect a gap a real film also absorbs with a phonon's help, as silicon does, and could be far more efficient.", "Spin–orbit coupling, which is left out, narrows the least direct gap by 0.09 eV, and may move the onsets by as much."]}, "run_times": {"this_property": ["HSE06 single point with band energies (10 atoms, 3×3×3 k-mesh, bands at 3 k-points): 36 s on 16 vCPUs (Intel Xeon).", "r²SCAN+rVV10 single point with independent-particle optics (10 atoms, 4×4×4 k-mesh, 104 bands, k·p interpolation between the k-points): 76 s on 4 vCPUs (Intel Xeon).", "r²SCAN+rVV10 single point with independent-particle optics (10 atoms, 4×4×4 k-mesh, 1 k-point for the optics, 25 empty bands): 56 s on 4 vCPUs (Intel Xeon).", "Together these used 18 vCPU-minutes."]}}